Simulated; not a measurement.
{"formula": "FeV2O4", "space_group": "C2/c", "property": "a calculation that gave no result", "of": {"calculation": "the spins' linear response", "settings": {"transition": "Curie", "functional": "r2SCAN"}}, "method": {"name": "the spins' linear response, for the crystal as relaxed in r²SCAN+U (U = 2.5 eV on Fe and 1 eV on V)", "program": "dft"}, "notes": ["The remaining notes are on the crystal's structure and ground state.", "In our tests on oxides, the gap in r²SCAN with a U missed measured ones by 0.5 eV on average, and was about as often too wide as too narrow.", "r²SCAN+U can choose the wrong magnetic order, or give one to a crystal that really has none.", "With a U, an order of the d orbitals can distort a crystal far more than it really does."], "caution": "The crystal's structure or ground state is in some doubt; see the notes after the results.", "structure": {"cell": {"a": 8.549, "b": 8.166, "c": 6.097, "beta": 134.45}, "sites": [["Fe", "4e", 0, 0.3761, 0.25], ["V", "4a", 0, 0, 0], ["V", "4c", 0.25, 0.25, 0], ["O", "8f", 0.0115, 0.2447, 0.5402], ["O", "8f", 0.221, 0.0055, 0.9747]], "relaxed_in": "r²SCAN+U (U = 2.5 eV on Fe and 1 eV on V)", "starting_structure": "a measured one from the Crystallography Open Database"}, "ground_state": {"method": "r²SCAN+U", "program": "dft", "energy_above_hull_meV_per_atom": 0, "magnetic_order": "ferrimagnetic"}, "notes_on_the_results": {"notes": ["The calculation in r²SCAN gave no ordering temperature. The response leaves out the U with which the crystal was relaxed. In this calculation its electrons settled in a metallic state, which is probably not their lowest, so there are no values.", "The remaining notes are on the crystal's structure and ground state.", "The crystal's structure is within 0.1 Å of space group Fddd.", "The crystal's relaxation began in space group Fd-3m with 14 atoms in the primitive cell, and didn't keep that symmetry.", "The lowest calculated mixture of competing phases rests on the fitted energy of Fe, with which that metal's compounds are usually off by 0.1 eV for each of its atoms, and seldom by over 0.3. Alloys and other metal-rich compounds of Fe are left out in r²SCAN+U, and one of them might lower the mixture."]}, "run_times": {"this_calculation": ["r²SCAN single point (14 atoms, 5×5×5 k-mesh, spin-polarised, light settings): 39 s on 16 vCPUs (Intel Xeon)."]}}